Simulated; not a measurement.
{"property": "XPS core-level shifts at a defect", "host": "Hf₀.₅Zr₀.₅O₂ in hafnia's polar orthorhombic form, with Hf and Zr in alternate (001) planes", "formula": "HfZrO4", "space_group": "Pc", "defect": "La on a site of Hf next to a vacancy of O", "symbol": "La_Hf–v_O(-3)", "charge": -3, "series": ["Core-level shifts of the host's atoms around a guest on a site of Hf next to a vacancy of O in Hf₀.₅Zr₀.₅O₂ in hafnia's polar orthorhombic form, with Hf and Zr in alternate (001) planes"], "method": "Every value is calculated by DFT, and not measured, in the plane-wave PAW program VASP 6.6.1. The cell has 144 sites, on a lattice from r²SCAN in our DFT code, with one mean-value k-point, a cutoff of 410 eV and the PAW files Hf_sv_GW, La, O and Zr_sv. The start is the lowest state of this charge in an earlier search of many sites, shapes and spins, in r²SCAN and HSE06. Its relaxation is in the meta-GGA r²SCAN, as a closed shell. That state's bonds, charges and core levels are used to choose at most three atoms, within 5.5 Å of the defect. On that structure, r²SCAN, the screened hybrid HSE06 and the GGA PBEsol give each one's binding energy as the difference of two total energies (ΔSCF), without and with a whole core hole. Its electron leaves the cell, the valence electrons relax, and the atoms and the other core electrons are held. The hole has no spin, and there is no spin–orbit coupling. Such an energy holds a constant of the PAW file, so only its shift is given, from a reference in the same supercell. Our own code aligns each cell with the perfect one by its far atoms' core levels, and takes out the potential of a charged defect's images, as Kumagai and Oba's point charges (Phys. Rev. B 89, 195205) in the crystal's calculated static permittivity. Bader charges are from critic2, with the smooth valence density summed in the whole density's basins, so they can differ from all-electron ones. The warm-ups start from neutral atoms' density, which in a charged cell draws a harmless warning from VASP's mixer (BRMIX).", "definitions": "A positive shift is to a higher binding energy. It's that between two peaks of one sample, with one Fermi level, in the limit of few defects. A defect that moves the Fermi level also moves all the peaks together, which isn't counted. A charged defect's own potential is counted, with no screening by free carriers or by a nearby defect of the other sign. The initial-state part is from the Kohn–Sham core level in the ground state, and the screening part is the rest, which is negative where the electrons screen the hole better than at the reference. The final state is the one that an SCF with a closed shell reached, and there are no satellites, widths or intensities. Few atoms lie beside a dilute defect, so a shift doesn't show that its peak could be seen. A small v is a vacancy.", "lab_check": "This method missed its lab check, whose mark was a mean miss of 25%. On 36 shifts of a host's atom with one or two known bonds changed, r²SCAN's mean miss was 0.63 eV, or 56% of the measured shifts' mean size (59% in HSE06 and 52% in PBEsol). Of the 34 that were measured at 0.3 eV or more, it gave 33 the right sign and 1 almost no shift, but it gave the smaller shift of Si–H in silicon the wrong sign. All are lines of O, C, Si, Ge or As, so no metal's line was checked, and none was measured at a lone defect in a bulk crystal. They are of the same bond at a surface, at an interface or in a film, where its strain, screening and charge differ. Our shift was too large in 13 of the 14 where our defect was charged (mostly O–H), and too small in 15 of the 22 where it was neutral. On 6 shifts between two forms of a guest, mostly in heavily doped or implanted samples, r²SCAN's mean miss was 2.55 eV (89%), with every sign right. Most of that miss is from two shifts in SiO₂ between forms of opposite charge, which it made about 2.5 times too large.", "known_error": "In our tests in r²SCAN, a cell about twice as large moved 35 shifts at 16 charged defects by a mean 0.02 eV (1.5% of their mean size) and at most 0.08, and 12 shifts at 6 neutral ones by a mean 0.04 eV (6%) and at most 0.15, at a deep defect in silicon. A cutoff of 600 eV with harder PAW files for the light elements moved 20 shifts by a mean 0.01 eV (0.7%). Like atoms' core levels in the perfect cells differ by up to 0.04 eV, and mostly by under 0.01, so a shift of under 0.1 eV means little. Searching 61 defects again, with three times the random moves, found a lower state at 7 of their 183 stable charges (4%).", "notes": ["Any electrons in the empty site are counted in its neighbours' Bader charges, and can be shared out unevenly among like atoms, so only their sum is reliable.", "La's own line isn't given, as charge that falls into its 4f shell splits that line.", "In our tests on a few gas molecules, this PAW file for Hf, with its frozen core, made Hf 4f shifts from the HfO₂ molecule's line about 0.3 eV (19%) larger than all-electron ΔSCF's in PySCF."], "lines": [{"line": "O 1s", "atom": "O8", "which": "the O whose bonds the defect changes most, or one of several such, which is on or near a site of its own, 2.5 Å from the nearest part of the defect", "neighbours_in_r²SCAN": "2 Zr at 2.09 to 2.24 Å, 1 Hf at 2.14 Å and 1 La at 2.52 Å", "Bader_charge_in_r²SCAN_e": -1.35, "against": "the line of O on the same kind of site in the perfect crystal", "shift_eV": {"r²SCAN": -0.79, "HSE06": -0.82, "PBEsol": -0.76}, "shift_from_the_mean_line_of_all_its_sites_eV": {"r²SCAN": -0.56, "HSE06": -0.58, "PBEsol": -0.53}, "agreement_between_methods": "The three methods agree on the sign. They span 0.06 eV, or 8% of their mean size.", "parts_in_r²SCAN_eV": {"initial_state": -0.71, "screening": -0.08}, "alignment_and_images_included_in_r²SCAN_eV": -0.33, "reference_sites_in_r²SCAN": [{"share": 0.25, "neighbours": "2 Hf at 2.12 to 2.24 Å and 2 Zr at 2.15 to 2.26 Å", "Bader_charge_e": -1.34, "shift_from_the_mean_eV": 0.21}, {"is_this_atom's": true, "share": 0.25, "neighbours": "2 Hf at 2.13 to 2.25 Å and 2 Zr at 2.13 to 2.26 Å", "Bader_charge_e": -1.34, "shift_from_the_mean_eV": 0.23}, {"share": 0.25, "neighbours": "2 Hf at 2.04 to 2.13 Å and 1 Zr at 2.17 Å", "Bader_charge_e": -1.32, "shift_from_the_mean_eV": -0.22}, {"share": 0.25, "neighbours": "2 Zr at 2.04 to 2.16 Å and 1 Hf at 2.13 Å", "Bader_charge_e": -1.32, "shift_from_the_mean_eV": -0.22}]}, {"line": "Zr 3d", "atom": "Zr2", "which": "the Zr whose bonds the defect changes most, or one of several such, which is on or near a site of its own, 2.0 Å from the nearest part of the defect", "neighbours_in_r²SCAN": "6 O at 2.07 to 2.58 Å", "Bader_charge_in_r²SCAN_e": 1.81, "against": "the line of Zr in the perfect crystal", "note": "With the hole the far atoms feel only part of the charge that they do of a hole in the perfect crystal (60% in r²SCAN, 54% in HSE06 and 62% in PBEsol). So some charge may have fallen towards that hole, or another final state may lie close by, and this shift is less sure.", "shift_eV": {"r²SCAN": -2.45, "HSE06": -2.68, "PBEsol": -2.17}, "agreement_between_methods": "The three methods agree on the sign. They span 0.51 eV, or 21% of their mean size.", "parts_in_r²SCAN_eV": {"initial_state": -1.24, "screening": -1.21}, "alignment_and_images_included_in_r²SCAN_eV": -0.33, "reference_sites_in_r²SCAN": [{"neighbours": "7 O at 2.04 to 2.26 Å", "Bader_charge_e": 2.67}]}, {"line": "Hf 4f", "atom": "Hf3", "which": "the Hf whose bonds the defect changes most, or one of several such, which is on or near a site of its own, 2.1 Å from the nearest part of the defect", "neighbours_in_r²SCAN": "6 O at 2.07 to 2.30 Å", "Bader_charge_in_r²SCAN_e": 1.99, "against": "the line of Hf in the perfect crystal", "shift_eV": {"r²SCAN": -1.87, "HSE06": -2.0, "PBEsol": -1.6}, "agreement_between_methods": "The three methods agree on the sign. They span 0.40 eV, or 22% of their mean size.", "parts_in_r²SCAN_eV": {"initial_state": -0.94, "screening": -0.93}, "alignment_and_images_included_in_r²SCAN_eV": -0.34, "reference_sites_in_r²SCAN": [{"neighbours": "7 O at 2.04 to 2.25 Å", "Bader_charge_e": 2.66}]}], "structure_in_r²SCAN": {"shape": "One La lies 0.32 Å from a 7-fold site of Hf, with 7 O at 2.32 to 2.91 Å. A 3-fold site of O is empty, 1.75 Å from the La. The empty site of O is of kind 3 of 4, which has 2 Hf at 2.04 to 2.13 Å and 1 Zr at 2.17 Å in the perfect crystal.", "largest_force_eV_per_Å": 0.03, "triplet_above_the_closed_shell_at_this_structure_and_k_point_eV": 0.63, "nearest_and_most_shifted_atoms": {"columns": "atom, x, y and z (Å from the defect's middle), Bader charge (e), and initial-state shift (eV; Hf 4f, O 1s and Zr 3d) from its own site in the perfect crystal, or for one of the defect's own atoms from its reference", "rows": ["La1 0.348 -0.719 0.354 +1.88 –", "Zr2 0.046 1.654 -2.101 +1.81 -1.24", "Hf3 -2.009 1.767 0.351 +1.99 -0.94", "O4 -0.964 -2.076 1.712 -1.33 -0.58", "O5 2.389 0.140 -0.454 -1.32 -0.59", "O6 1.125 0.058 2.452 -1.31 -0.61", "O7 -1.165 -2.123 -0.946 -1.34 -0.55", "O8 1.683 -2.406 -0.967 -1.35 -0.71", "O9 1.821 -2.372 1.675 -1.33 -0.64", "O10 -1.047 3.173 -0.923 -1.38 -0.23", "O11 -1.535 0.665 2.087 -1.36 -0.07", "O12 -2.997 0.041 -0.239 -1.35 -0.21", "O13 1.640 2.718 -0.967 -1.38 -0.55", "O14 1.050 0.017 -2.864 -1.34 -0.40", "Zr15 -2.361 -0.817 -2.048 +2.45 -0.89", "O16 -1.551 0.681 -3.165 -1.34 -0.45", "Zr17 0.178 1.784 2.828 +2.45 -0.95"]}, "primitive_cell_Å": ["0.0000 5.0511 0.0000", "-0.0077 0.0000 5.0781", "5.2654 0.0000 -0.0080"], "supercell_matrix": [[-2, 1, -1], [1, -2, -1], [-1, -2, 1]], "nearest_image_Å": 12.5}, "run_times": ["r²SCAN relaxation in VASP, with core levels and a triplet's single point (143 atoms): 803 s on 16 vCPUs (Intel Xeon).", "r²SCAN relaxation of the perfect cell in VASP, with core levels (144 atoms): 748 s on 16 vCPUs (AMD EPYC).", "r²SCAN single point in VASP, and its Bader charges in critic2, 2 runs (143 to 144 atoms): 243 to 404 s each on 16 vCPUs (AMD EPYC, Intel Xeon).", "r²SCAN single points without a core hole and with each, in VASP, from a semilocal warm-up, 4 runs (143 to 144 atoms): 438 to 1,071 s each on 16 vCPUs (AMD EPYC, Intel Xeon).", "HSE06 single point without a core hole, in VASP, from a semilocal warm-up, 2 runs (143 to 144 atoms): 1,276 to 1,866 s each on 16 vCPUs (AMD EPYC, Intel Xeon).", "HSE06 single point with a core hole, in VASP, from a semilocal warm-up, 9 runs (143 to 144 atoms): 953 to 2,379 s each on 16 vCPUs (AMD EPYC, Intel Xeon).", "PBEsol single points without a core hole and with each, in VASP, from a semilocal warm-up, 4 runs (143 to 144 atoms): 208 to 1,519 s each on 16 vCPUs (AMD EPYC, Intel Xeon).", "PBEsol single point without a core hole, in VASP, from a semilocal warm-up (144 atoms): 122 s on 16 vCPUs (AMD EPYC)."]}